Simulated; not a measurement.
{"formula": "LaCo2Ge2", "space_group": "P4/nmm", "property": "electric field gradients and quadrupole couplings", "method": {"name": "r²SCAN", "program": "dft", "known_error": "In our tests on 74 crystals, none a known magnet or with a U, 83 quadrupole couplings lay typically 10% from the measured ones, but small ones can be far off, and in four salts with nearly degenerate d orbitals Fe's Mössbauer splittings were mostly 1.6 to 3 times too large."}, "notes": ["The gradients are for atoms at rest. Vzz is the tensor's principal value of largest size. A coupling is the size of eQVzz/h, for the isotope's tabulated quadrupole moment Q (Stone, IAEA, INDC(NDS)-0833, 2021). A site's number counts its element's sites in the structure's order.", "The gradients are those of the magnetic state, whose order, uneven filling of the orbitals or slight distortion can give a site a gradient or an asymmetry that the structure's symmetry forbids. Where it makes a site's atoms differ, the largest is given. An NQR line leaves out the hyperfine field of that order, which would split it.", "The remaining notes are on the crystal's structure and ground state.", "r²SCAN puts the magnetic metals Cr, Fe and Co too low in energy beside many of their compounds, so one that has been made can seem unstable, most of all where that element is among its competing phases.", "r²SCAN can give a metal moments that are too large, or that the real one lacks, and can choose the wrong order."], "caution": "Some of these results are doubtful; see the notes after them.", "structure": {"origin_choice": 2, "cell": {"a": 4.181, "c": 9.794}, "sites": [["La", "2c", 0.25, 0.25, 0.2535], ["Co", "2a", 0.75, 0.25, 0], ["Co", "2c", 0.25, 0.25, 0.6211], ["Ge", "2b", 0.75, 0.25, 0.5], ["Ge", "2c", 0.25, 0.25, 0.8694]], "relaxed_in": "r²SCAN", "starting_structure": "a calculated one from the Alexandria database"}, "values": {"sites": {"La": {"Vzz_1e21_V_per_m2": 3.65, "asymmetry": 0.04, "isotope": "139La", "quadrupole_coupling_size_MHz": 18.2, "highest_NQR_line_MHz": 3.89}, "Co1": {"Vzz_1e21_V_per_m2": 1.77, "asymmetry": 0.35, "Vzz_axis": "at right angles to c", "isotope": "59Co", "quadrupole_coupling_size_MHz": 18.0, "highest_NQR_line_MHz": 3.81}, "Co2": {"Vzz_1e21_V_per_m2": -1.89, "asymmetry": 0.28, "Vzz_axis": "along c (towards a neighbouring Ge)", "isotope": "59Co", "quadrupole_coupling_size_MHz": 19.2, "highest_NQR_line_MHz": 4.08}, "Ge1": {"Vzz_1e21_V_per_m2": -8.39, "asymmetry": 0.06, "isotope": "73Ge", "quadrupole_coupling_size_MHz": 39.7, "highest_NQR_line_MHz": 6.62}, "Ge2": {"Vzz_1e21_V_per_m2": -0.71, "asymmetry": 0.17, "isotope": "73Ge", "quadrupole_coupling_size_MHz": 3.37, "highest_NQR_line_MHz": 0.561}}}, "ground_state": {"method": "r²SCAN", "program": "dft", "energy_above_hull_meV_per_atom": 78, "magnetic_order": "antiferromagnetic"}, "notes_on_the_results": {"notes": ["By Löwdin's projections, Co1's d orbitals hold 7.79 electrons, and dxy + dx²−y² − (dxz + dyz)/2 − dz² is +0.10, with z along the axis of Vzz; Co2's d orbitals hold 8.01 electrons, and dxy + dx²−y² − (dxz + dyz)/2 − dz² is −0.07, with z along the axis of Vzz. These counts move charge from anions to cations, so they compare only between sites with like neighbours, and to about 0.03 electron. A positive imbalance makes Vzz more positive, but uneven p orbitals, which aren't counted, often outweigh it.", "At La, Ge1 and Ge2, a coarser mesh of k-points may change the gradient by up to a quarter, or by 0.04 × 10²¹ V/m² where it is small.", "The remaining notes are on the crystal's structure and ground state.", "The crystal lies 78 meV per atom above another structure of this formula, one from the Materials Project in space group I4/mmm.", "In its magnetic order, a distortion strains the crystal by up to 0.5%, which is averaged out in the structure that is given."]}, "run_times": {"this_property": ["r²SCAN single point with electric field gradients, 2 runs (20 atoms, spin-polarised): 62 s (560 k-points) and 2.2 min (280 k-points) on 16 vCPUs.", "r²SCAN single point (20 atoms, 280 k-points, spin-polarised): 2.9 min on 16 vCPUs (Intel Xeon).", "Together these used 99 vCPU-minutes."]}}